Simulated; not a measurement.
{"formula": "Ti2CrIr2PdAl2", "space_group": "P-4m2", "property": "magnetic moments under pressure", "method": {"name": "r²SCAN, from cells of slightly less and more volume with the shape and atoms relaxed, at 0 K", "program": "dft", "known_error": "In our tests of r²SCAN on three strongly magnetic metals, the net moment's fall with pressure was within 12% of the measured one in two of them, but three times too small in YFe₂, and in 29 crystals whose d ln m/d ln V was 1 or more, another meta-GGA found no magnetic order in half, and typically differed by a factor of two in the rest."}, "notes": ["The values leave out spin–orbit coupling.", "The remaining notes are on the crystal's structure and ground state.", "r²SCAN puts the magnetic metals Cr, Fe and Co too low in energy beside many of their compounds, so one that has been made can seem unstable, most of all where that element is among its competing phases.", "r²SCAN can give a metal moments that are too large, or that the real one lacks, and can choose the wrong order."], "structure": {"cell": {"a": 4.302, "c": 6.131}, "sites": [["Ti", "2g", 0, 0.5, 0.2419], ["Cr", "1a", 0, 0, 0], ["Ir", "1b", 0.5, 0.5, 0], ["Ir", "1d", 0, 0, 0.5], ["Pd", "1c", 0.5, 0.5, 0.5], ["Al", "2g", 0, 0.5, 0.7496]], "relaxed_in": "r²SCAN", "starting_structure": "a calculated one from the Open Quantum Materials Database"}, "values": {"log_moment_slope_with_log_volume": 3.09, "hydrostatic_bulk_modulus_GPa": 195}, "ground_state": {"method": "r²SCAN", "program": "dft", "energy_above_hull_meV_per_atom": 8, "magnetic_order": "ferromagnetic"}, "notes_on_the_results": {"notes": ["With 2% less and more volume (steps of 0.02 in ln V), and the shape and atoms relaxed, in the same magnetic order, the pressure changes by +4.10 and −3.71 GPa, which is a bulk modulus of 195 GPa. Each 1% of volume changes a by 0.35% and c by 0.30%.", "The integral of the spin density's size, which is 0.40 μB per atom, changes by −6.09% when squeezed and by +6.25% when stretched, so d ln m/d ln V is 3.09. The net moment changes by −0.056 and +0.071 μB per formula unit."]}, "run_times": {"this_property": ["r²SCAN relaxation in a fixed cell, 5 runs (8 atoms, 768 k-points, spin-polarised): from 20 s (2 steps) to 38 s (4 steps) on 16 vCPUs (AMD EPYC), summing to 2.3 min."]}}